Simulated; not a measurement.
{"formula": "Y3Mg4Ag", "space_group": "P4/mmm", "property": "electric field gradients and quadrupole couplings", "method": {"name": "r²SCAN", "program": "dft", "known_error": "In our tests on 74 crystals, none a known magnet or with a U, 83 quadrupole couplings lay typically 10% from the measured ones, but small ones can be far off, and in four salts with nearly degenerate d orbitals Fe's Mössbauer splittings were mostly 1.6 to 3 times too large."}, "notes": ["The gradients are for atoms at rest. Vzz is the tensor's principal value of largest size. A coupling is the size of eQVzz/h, for the isotope's tabulated quadrupole moment Q (Stone, IAEA, INDC(NDS)-0833, 2021). A site's number counts its element's sites in the structure's order.", "The gradients are those of the magnetic state, whose order, uneven filling of the orbitals or slight distortion can give a site a gradient or an asymmetry that the structure's symmetry forbids. Where it makes a site's atoms differ, the largest is given. An NQR line leaves out the hyperfine field of that order, which would split it."], "caution": "Some of these results are doubtful; see the notes after them.", "structure": {"cell": {"a": 3.635, "c": 15.277}, "sites": [["Y", "1a", 0, 0, 0], ["Y", "2g", 0, 0, 0.2629], ["Mg", "2h", 0.5, 0.5, 0.1319], ["Mg", "2h", 0.5, 0.5, 0.4023], ["Ag", "1b", 0, 0, 0.5]], "relaxed_in": "r²SCAN", "starting_structure": "a calculated one from the Alexandria database"}, "values": {"sites": {"Y1": {"Vzz_1e21_V_per_m2": -0.78, "asymmetry": 0.0}, "Y2": {"Vzz_1e21_V_per_m2": -0.39, "asymmetry": 0.0}, "Mg1": {"Vzz_1e21_V_per_m2": 0.25, "asymmetry": 0.0, "Vzz_axis": "along c", "isotope": "25Mg", "quadrupole_coupling_size_MHz": 1.21, "highest_NQR_line_MHz": 0.364}, "Mg2": {"Vzz_1e21_V_per_m2": -0.15, "asymmetry": 0.0, "Vzz_axis": "along c (towards a neighbouring Mg)", "isotope": "25Mg", "quadrupole_coupling_size_MHz": 0.725, "highest_NQR_line_MHz": 0.218}, "Ag": {"Vzz_1e21_V_per_m2": -4.92, "asymmetry": 0.0}}}, "ground_state": {"method": "r²SCAN", "program": "dft", "energy_above_hull_meV_per_atom": 73, "magnetic_order": "ferromagnetic", "kind_of_order_is_decided_in_this_method": false}, "notes_on_the_results": {"notes": ["At Y1, Y2 and Ag, a coarser mesh of k-points may change the gradient by up to a quarter, or by 0.04 × 10²¹ V/m² where it is small.", "The remaining notes are on the crystal's structure and ground state.", "The magnetic order is undecided, since the lowest states are too close to rank with confidence. DFT often gives a metal weak moments that the real one lacks, so this one's may not be real."]}, "run_times": {"this_property": ["r²SCAN single point with electric field gradients, 2 runs (8 atoms, spin-polarised): 31 s (972 k-points) and 46 s (2,048 k-points) on 16 vCPUs (AMD EPYC)."]}}